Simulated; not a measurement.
{"series": "Core levels after adsorption of the methylaluminium chlorides on amorphous Si₃N₄ with 4.3 F and 4.3 NH per nm²", "what_changes": "the number of Cl", "about": "These values are gathered from the members' own records, and the series may have further members that aren't given here. A pair of members is compared in the methods that have both. The methods disagree on it if two put it in opposite orders, each by more than any stated margin, and it's otherwise too close to tell if one is within that margin. Signs are counted likewise. A percentage is null where the mean size is within the margin. Agreement between methods doesn't show that they're right.", "quantities": [{"quantity": "Al 2p3/2 binding energy from the clean face's vacuum level, in eV", "methods_and_checks": ["Plane-wave PAW DFT in VASP 6.6.1, as the difference of total energies with and without a core hole, corrected on a surface for the hole's periodic images. Each functional takes the same structure, which r²SCAN+rVV10 in our DFT code relaxed, mostly from a learned potential's proposal. Each element's binding energies are tied to one measured line, so the functionals' agreement on their size shows little, and it's their changes between members that test them. The runs have a frozen core, and on our test molecules r²SCAN's 2p shifts of Al, Si, P and S were on average 6 to 7% larger than all-electron PySCF's, by up to 0.6 eV, and some metals' were off by as large a share or more. A small shift whose initial- and final-state parts nearly cancel can be off by a larger one. A member with unlike atoms of an element gives the sort that its note names. Unless the quantity names an element, that atom can be of another element from one member to the next, as the one that binds comes first. Outside metals each face has its own zero, its vacuum level, so a change of binding energy between faces includes that of their potentials, and spectra wouldn't show it as it stands. Members can differ in their site and coverage, and their own records have the known errors."], "members": [{"member": "AlMe3", "note": "2p3/2 of Al in AlMe3, bonded to 3 C, and to N of the surface; its sort is unchecked against measurements", "r²SCAN": 76.75, "HSE06": 76.69, "PBEsol": 76.68}, {"member": "AlMe2Cl", "note": "2p3/2 of Al in AlMe2Cl, bonded to 2 C and Cl, and to N of the surface; its sort is unchecked against measurements", "r²SCAN": 77.79, "HSE06": 77.74, "PBEsol": 77.67}, {"member": "AlCl3", "note": "2p3/2 of Al in AlCl3, bonded to 3 Cl, and to N of the surface; its sort is unchecked against measurements", "r²SCAN": 79.61, "HSE06": 79.56, "PBEsol": 79.36}], "agreement": {"margin": 0.1, "all methods": {"on_each_member's_sign": {"agree": 3, "disagree": 0}, "on_each_pair's_order": {"agree": 3, "disagree": 0}}, "HSE06 against r²SCAN": {"on_each_member's_sign": {"agree": 3, "disagree": 0}, "on_each_pair's_order": {"agree": 3, "disagree": 0}, "mean_difference": -0.0533, "mean_absolute_difference_as_percent_of_the_mean_size": 0.1, "mean_absolute_difference_in_changes_between_members_as_percent_of_their_mean_size": 0.3}, "PBEsol against r²SCAN": {"on_each_member's_sign": {"agree": 3, "disagree": 0}, "on_each_pair's_order": {"agree": 3, "disagree": 0}, "mean_difference": -0.147, "mean_absolute_difference_as_percent_of_the_mean_size": 0.2, "mean_absolute_difference_in_changes_between_members_as_percent_of_their_mean_size": 6.3}}}, {"quantity": "shift of the named atom's line from the free molecule's, in eV", "methods_and_checks": ["Plane-wave PAW DFT in VASP 6.6.1, as the difference of total energies with and without a core hole, corrected on a surface for the hole's periodic images. Each functional takes the same structure, which r²SCAN+rVV10 in our DFT code relaxed, mostly from a learned potential's proposal. Each element's binding energies are tied to one measured line, so the functionals' agreement on their size shows little, and it's their changes between members that test them. The runs have a frozen core, and on our test molecules r²SCAN's 2p shifts of Al, Si, P and S were on average 6 to 7% larger than all-electron PySCF's, by up to 0.6 eV, and some metals' were off by as large a share or more. A small shift whose initial- and final-state parts nearly cancel can be off by a larger one. A member with unlike atoms of an element gives the sort that its note names. Unless the quantity names an element, that atom can be of another element from one member to the next, as the one that binds comes first. Outside metals each face has its own zero, its vacuum level, so a change of binding energy between faces includes that of their potentials, and spectra wouldn't show it as it stands. Members can differ in their site and coverage, and their own records have the known errors."], "members": [{"member": "AlMe3", "note": "2p3/2 of Al in AlMe3, bonded to 3 C, and to N of the surface; counted from free AlMe3's Al bonded to 3 C; its sort is unchecked against measurements", "r²SCAN": -2.59, "HSE06": -2.62, "PBEsol": -2.64}, {"member": "AlMe2Cl", "note": "2p3/2 of Al in AlMe2Cl, bonded to 2 C and Cl, and to N of the surface; counted from free AlMe2Cl's Al bonded to 2 C and Cl; its sort is unchecked against measurements", "r²SCAN": -2.67, "HSE06": -2.7, "PBEsol": -2.7}, {"member": "AlCl3", "note": "2p3/2 of Al in AlCl3, bonded to 3 Cl, and to N of the surface; counted from free AlCl3's Al bonded to 3 Cl; its sort is unchecked against measurements", "r²SCAN": -3.03, "HSE06": -3.08, "PBEsol": -3.05}], "agreement": {"margin": 0.1, "all methods": {"on_each_member's_sign": {"agree": 3, "disagree": 0}, "on_each_pair's_order": {"agree": 2, "disagree": 0, "too_close_to_tell": 1}}, "HSE06 against r²SCAN": {"on_each_member's_sign": {"agree": 3, "disagree": 0}, "on_each_pair's_order": {"agree": 2, "disagree": 0, "too_close_to_tell": 1}, "mean_difference": -0.0367, "mean_absolute_difference_as_percent_of_the_mean_size": 1.3, "mean_absolute_difference_in_changes_between_members_as_percent_of_their_mean_size": 4.5}, "PBEsol against r²SCAN": {"on_each_member's_sign": {"agree": 3, "disagree": 0}, "on_each_pair's_order": {"agree": 2, "disagree": 0, "too_close_to_tell": 1}, "mean_difference": -0.0333, "mean_absolute_difference_as_percent_of_the_mean_size": 1.2, "mean_absolute_difference_in_changes_between_members_as_percent_of_their_mean_size": 6.8}}}, {"quantity": "C 1s binding energy from the clean face's vacuum level, in eV", "methods_and_checks": ["Plane-wave PAW DFT in VASP 6.6.1, as the difference of total energies with and without a core hole, corrected on a surface for the hole's periodic images. Each functional takes the same structure, which r²SCAN+rVV10 in our DFT code relaxed, mostly from a learned potential's proposal. Each element's binding energies are tied to one measured line, so the functionals' agreement on their size shows little, and it's their changes between members that test them. The runs have a frozen core, and on our test molecules r²SCAN's 2p shifts of Al, Si, P and S were on average 6 to 7% larger than all-electron PySCF's, by up to 0.6 eV, and some metals' were off by as large a share or more. A small shift whose initial- and final-state parts nearly cancel can be off by a larger one. A member with unlike atoms of an element gives the sort that its note names. Unless the quantity names an element, that atom can be of another element from one member to the next, as the one that binds comes first. Outside metals each face has its own zero, its vacuum level, so a change of binding energy between faces includes that of their potentials, and spectra wouldn't show it as it stands. Members can differ in their site and coverage, and their own records have the known errors."], "members": [{"member": "AlMe3", "note": "1s of C in AlMe3, bonded to 3 H and Al; its sort is unchecked against measurements", "r²SCAN": 287.49, "HSE06": 287.52, "PBEsol": 287.58}, {"member": "AlMe2Cl", "note": "1s of C in AlMe2Cl, bonded to 3 H and Al; its sort is unchecked against measurements", "r²SCAN": 287.7, "HSE06": 287.74, "PBEsol": 287.8}], "agreement": {"margin": 0.1, "all methods": {"on_each_member's_sign": {"agree": 2, "disagree": 0}, "on_each_pair's_order": {"agree": 1, "disagree": 0}}, "HSE06 against r²SCAN": {"on_each_member's_sign": {"agree": 2, "disagree": 0}, "on_each_pair's_order": {"agree": 1, "disagree": 0}, "mean_difference": 0.035, "mean_absolute_difference_as_percent_of_the_mean_size": 0.0, "mean_absolute_difference_in_changes_between_members_as_percent_of_their_mean_size": 4.8}, "PBEsol against r²SCAN": {"on_each_member's_sign": {"agree": 2, "disagree": 0}, "on_each_pair's_order": {"agree": 1, "disagree": 0}, "mean_difference": 0.095, "mean_absolute_difference_as_percent_of_the_mean_size": 0.0, "mean_absolute_difference_in_changes_between_members_as_percent_of_their_mean_size": 4.8}}}, {"quantity": "shift from the substrate's own line, of a surface atom that the species has changed, in eV", "methods_and_checks": ["Plane-wave PAW DFT in VASP 6.6.1, as the difference of total energies with and without a core hole, corrected on a surface for the hole's periodic images. Each functional takes the same structure, which r²SCAN+rVV10 in our DFT code relaxed, mostly from a learned potential's proposal. Each element's binding energies are tied to one measured line, so the functionals' agreement on their size shows little, and it's their changes between members that test them. The runs have a frozen core, and on our test molecules r²SCAN's 2p shifts of Al, Si, P and S were on average 6 to 7% larger than all-electron PySCF's, by up to 0.6 eV, and some metals' were off by as large a share or more. A small shift whose initial- and final-state parts nearly cancel can be off by a larger one. A member with unlike atoms of an element gives the sort that its note names. Unless the quantity names an element, that atom can be of another element from one member to the next, as the one that binds comes first. Outside metals each face has its own zero, its vacuum level, so a change of binding energy between faces includes that of their potentials, and spectra wouldn't show it as it stands. Members can differ in their site and coverage, and their own records have the known errors."], "members": [{"member": "AlMe3", "note": "1s of surface N bonded to H and 2 Si, and to Al of the species; its sort is unchecked against measurements", "r²SCAN": 0.65, "HSE06": 0.63, "PBEsol": 0.57}, {"member": "AlMe2Cl", "note": "1s of surface N bonded to H and 2 Si, and to Al of the species; its sort is unchecked against measurements", "r²SCAN": 0.89, "HSE06": 0.88, "PBEsol": 0.8}, {"member": "AlCl3", "note": "1s of surface N bonded to H and 2 Si, and to Al of the species; its sort is unchecked against measurements", "r²SCAN": 1.13, "HSE06": 1.13, "PBEsol": 1.03}], "agreement": {"margin": 0.1, "all methods": {"on_each_member's_sign": {"agree": 3, "disagree": 0}, "on_each_pair's_order": {"agree": 3, "disagree": 0}}, "HSE06 against r²SCAN": {"on_each_member's_sign": {"agree": 3, "disagree": 0}, "on_each_pair's_order": {"agree": 3, "disagree": 0}, "mean_difference": -0.01, "mean_absolute_difference_as_percent_of_the_mean_size": 1.1, "mean_absolute_difference_in_changes_between_members_as_percent_of_their_mean_size": 4.2}, "PBEsol against r²SCAN": {"on_each_member's_sign": {"agree": 3, "disagree": 0}, "on_each_pair's_order": {"agree": 3, "disagree": 0}, "mean_difference": -0.09, "mean_absolute_difference_as_percent_of_the_mean_size": 10.1, "mean_absolute_difference_in_changes_between_members_as_percent_of_their_mean_size": 4.2}}}, {"quantity": "Cl 2p3/2 binding energy from the clean face's vacuum level, in eV", "methods_and_checks": ["Plane-wave PAW DFT in VASP 6.6.1, as the difference of total energies with and without a core hole, corrected on a surface for the hole's periodic images. Each functional takes the same structure, which r²SCAN+rVV10 in our DFT code relaxed, mostly from a learned potential's proposal. Each element's binding energies are tied to one measured line, so the functionals' agreement on their size shows little, and it's their changes between members that test them. The runs have a frozen core, and on our test molecules r²SCAN's 2p shifts of Al, Si, P and S were on average 6 to 7% larger than all-electron PySCF's, by up to 0.6 eV, and some metals' were off by as large a share or more. A small shift whose initial- and final-state parts nearly cancel can be off by a larger one. A member with unlike atoms of an element gives the sort that its note names. Unless the quantity names an element, that atom can be of another element from one member to the next, as the one that binds comes first. Outside metals each face has its own zero, its vacuum level, so a change of binding energy between faces includes that of their potentials, and spectra wouldn't show it as it stands. Members can differ in their site and coverage, and their own records have the known errors."], "members": [{"member": "AlMe2Cl", "note": "2p3/2 of Cl in AlMe2Cl, bonded to Al; its sort is unchecked against measurements", "r²SCAN": 203.29, "HSE06": 203.25, "PBEsol": 203.3}, {"member": "AlCl3", "note": "2p3/2 of Cl in AlCl3, bonded to Al; its sort is unchecked against measurements", "r²SCAN": 203.71, "HSE06": 203.68, "PBEsol": 203.71}], "agreement": {"margin": 0.1, "all methods": {"on_each_member's_sign": {"agree": 2, "disagree": 0}, "on_each_pair's_order": {"agree": 1, "disagree": 0}}, "HSE06 against r²SCAN": {"on_each_member's_sign": {"agree": 2, "disagree": 0}, "on_each_pair's_order": {"agree": 1, "disagree": 0}, "mean_difference": -0.035, "mean_absolute_difference_as_percent_of_the_mean_size": 0.0, "mean_absolute_difference_in_changes_between_members_as_percent_of_their_mean_size": 2.4}, "PBEsol against r²SCAN": {"on_each_member's_sign": {"agree": 2, "disagree": 0}, "on_each_pair's_order": {"agree": 1, "disagree": 0}, "mean_difference": 0.005, "mean_absolute_difference_as_percent_of_the_mean_size": 0.0, "mean_absolute_difference_in_changes_between_members_as_percent_of_their_mean_size": 2.4}}}]}